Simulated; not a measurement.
{"formula": "C21H16FN", "space_group": "P-1", "property": "band gap", "method": {"name": "HSE06, without phonons or spin–orbit coupling, but for the values that name the coupling", "program": "dft", "known_error": ""}, "notes": ["HSE06's band edges were sought on its k-mesh, at points where the ground state's bands lie at or near their edges, and where its own levels pointed to a narrower gap. So a place that symmetry doesn't fix is usually taken from those bands, and is only rough.", "Coordinates of k are in the reciprocal axes of the conventional cell."], "structure": {"cell": {"a": 8.73, "b": 8.654, "c": 10.279, "alpha": 74.95, "beta": 77.17, "gamma": 82.07}, "sites": [["C", "2i", 0.0188, 0.2987, 0.0745], ["C", "2i", 0.035, 0.2483, 0.4899], ["C", "2i", 0.0583, 0.2591, 0.3457], ["C", "2i", 0.0923, 0.7052, 0.6915], ["C", "2i", 0.114, 0.6868, 0.8252], ["C", "2i", 0.1257, 0.7204, 0.4656], ["C", "2i", 0.154, 0.2131, 0.5761], ["C", "2i", 0.1546, 0.3077, 0.6677], ["C", "2i", 0.1701, 0.2697, 0.106], ["C", "2i", 0.182, 0.8546, 0.2184], ["C", "2i", 0.1871, 0.2516, 0.2391], ["C", "2i", 0.2104, 0.7226, 0.3251], ["C", "2i", 0.2597, 0.8597, 0.0843], ["C", "2i", 0.2678, 0.0829, 0.5713], ["C", "2i", 0.2656, 0.2732, 0.7514], ["C", "2i", 0.3161, 0.5943, 0.2939], ["C", "2i", 0.3679, 0.7334, 0.0546], ["C", "2i", 0.369, 0.6591, 0.5722], ["C", "2i", 0.3777, 0.0477, 0.6562], ["C", "2i", 0.3775, 0.1425, 0.7468], ["C", "2i", 0.3948, 0.6004, 0.1595], ["H", "2i", 0.0057, 0.3119, 0.9697], ["H", "2i", 0.0676, 0.4095, 0.672], ["H", "2i", 0.0987, 0.9535, 0.2415], ["H", "2i", 0.2299, 0.6609, 0.8513], ["H", "2i", 0.2363, 0.9625, 0.0027], ["H", "2i", 0.2747, 0.2588, 0.0283], ["H", "2i", 0.2679, 0.0081, 0.5013], ["H", "2i", 0.2656, 0.3508, 0.8189], ["H", "2i", 0.3334, 0.4884, 0.3748], ["H", "2i", 0.4021, 0.7156, 0.6439], ["H", "2i", 0.3998, 0.5299, 0.6016], ["H", "2i", 0.4309, 0.7396, 0.95], ["H", "2i", 0.4344, 0.7082, 0.4697], ["H", "2i", 0.4661, 0.9477, 0.6503], ["H", "2i", 0.4653, 0.1162, 0.8113], ["H", "2i", 0.4766, 0.5001, 0.1368], ["N", "2i", 0.2016, 0.6933, 0.5752], ["F", "2i", 0.3349, 0.2243, 0.2666]], "relaxed_in": "r²SCAN+rVV10", "starting_structure": "a measured one from the Crystallography Open Database"}, "values": {"band_gap_eV": 3.52, "gap_type": "indirect", "valence_top_at": "zone-boundary point k = (0.5, 0, 0)", "conduction_bottom_at": "near k = (0.33, −0.13, 0.53)", "least_direct_gap_eV": 3.59, "least_direct_gap_at": "near k = (−0.4, 0.07, 0.22)", "band_gap_with_spin_orbit_eV": 3.52}, "ground_state": {"method": "r²SCAN+rVV10", "program": "dft", "energy_above_hull_meV_per_atom": 197, "band_gap_eV": 2.85, "magnetic_order": "none"}, "notes_on_the_results": {"notes": ["At their nearest, the two edges' k-points lie 0.29 Å⁻¹ apart.", "Spin–orbit coupling doesn't change the gap in r²SCAN on this structure, and so is taken not to change HSE06's.", "The remaining notes are on the crystal's structure and ground state.", "Its volume ends 5% smaller than in the measured structure from which it began. The calculation leaves out thermal and zero-point expansion."]}, "run_times": {"this_property": ["HSE06 single point with band energies (78 atoms, 12 k-points, bands at 8 k-points): 74 s on 32 vCPUs (Intel Xeon).", "r²SCAN single point, 2 runs (78 atoms): 11 s (18 k-points) and 49 s (60 k-points) on 16 vCPUs (Intel Xeon).", "r²SCAN single point with band energies, 3 runs (78 atoms, 18 k-points): from 18 s (bands at 15 k-points) to 96 s (bands at 95 k-points) on 16 vCPUs (Intel Xeon), summing to 2.6 min.", "r²SCAN+SOC single point with band energies (78 atoms, 18 k-points, with a search for the band edges over many further k-points): 29 s on 16 vCPUs (Intel Xeon).", "Together these used 1.8 vCPU-hours.", "Of these, the runs added for a study of the band edges with spin–orbit coupling (methods run: r²SCAN, r²SCAN+SOC) used 66 vCPU-minutes.", "A calculation may also rest on runs that weren't added for it."]}}